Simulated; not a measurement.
{"formula": "CoNb3Se8", "space_group": "Pmm2", "property": "orbital make-up of the electronic states", "method": {"name": "r²SCAN+rVV10, with Löwdin's projections of the states", "program": "our DFT code", "known_error": "In our tests on 61 crystals, our DFT code and VASP agreed within 0.05 eV on a centre and 1 point on a share nine times in ten, but another choice of orbitals often changes a share by 10 to 60% of itself, and typically moves a centre by 0.1 eV, or by 0.3 for an early metal's d and 0.7 for a metal's p."}, "notes": ["Our DFT code projects the states on free atoms' orbitals, made orthogonal by Löwdin's method, and our own script averages over energy, so counts and shares are approximate.", "A shell's centre is the mean energy of the middle 80% of its filled states, over all its element's atoms, and its marks are the means around their 10% and 90% points. Its count includes its share of the bonds, so a formally empty shell has one too.", "Energies are from the Fermi level, and states are counted down to −12 eV, or −17 for Nb 4d and Se 4p. A shell may have gaps between its marks, so its centre is a mean and needn't be a level. Weight in a distant band can pull a mark far out, and the centre too.", "Densities of states are of both spins, and are converged to about 5%, except beside narrow peaks and in dips. Those at the Fermi level are averaged over about 0.1 eV, so beside a steep edge they take in its tail.", "The rest of the states lies in shells that aren't named, such as most elements' outer s, or in no orbital, as between the atoms. Most metals' empty p shells aren't projected on, so their neighbours' counts and shares take in part of that weight.", "These states are calculated without spin–orbit coupling, which would split Se 4p.", "The remaining notes are on the crystal's structure and ground state.", "Without a U, r²SCAN+rVV10 can turn an insulating sulfide or selenide with moments into a metal, as r²SCAN did GaV₄S₈ in our tests, though most such metals had no gap in HSE06 either.", "r²SCAN+rVV10 can give a metal moments that are too large, or that the real one lacks, and can choose the wrong order."], "caution": "The crystal's structure or ground state is in some doubt; see the notes after the results.", "values": {"filled_shells": {"Co 3d": {"electrons_per_atom": 7.7, "centre_eV": -2.16, "lower_mark_eV": -4.3, "upper_mark_eV": -0.7}, "Nb 4d": {"electrons_per_atom": 4.1, "centre_eV": -2.91, "lower_mark_eV": null, "upper_mark_eV": -0.6}, "Se 4p": {"electrons_per_atom": 4.3, "centre_eV": -3.29, "lower_mark_eV": -5.5, "upper_mark_eV": -1.3}}, "states_at_the_fermi_level_per_eV_per_atom": 0.44, "mean_states_per_eV_per_atom_in_ranges_from_the_fermi_level": {"−1.5 to 0 eV": 0.59, "−0.3 to 0 eV": 0.31, "0 to 0.3 eV": 0.51, "0 to 1.5 eV": 0.35}, "shares_at_the_fermi_level_percent": {"Nb 4d": 62, "Se 4p": 24, "Co 3d": 8, "the rest": 5}, "states_at_the_fermi_level_per_eV_per_atom_of_its_element": {"Co 3d": 0.43, "Nb 4d": 1.09, "Se 4p": 0.16}}, "structure": {"cell": {"a": 3.467, "b": 24.591, "c": 6}, "sites": [["Co", "1a", 0, 0, 0], ["Co", "1c", 0.5, 0, 0.4562], ["Nb", "1b", 0, 0.5, 0.3118], ["Nb", "1d", 0.5, 0.5, 0.8118], ["Nb", "2g", 0, 0.2413, 0.3114], ["Nb", "2h", 0.5, 0.2415, 0.8117], ["Se", "2g", 0, 0.0563, 0.3164], ["Se", "2g", 0, 0.1732, 0.6457], ["Se", "2g", 0, 0.3087, 0.6447], ["Se", "2g", 0, 0.4322, 0.9784], ["Se", "2h", 0.5, 0.0501, 0.8037], ["Se", "2h", 0.5, 0.1732, 0.1443], ["Se", "2h", 0.5, 0.3086, 0.1452], ["Se", "2h", 0.5, 0.4322, 0.4784]], "relaxed_in": "r²SCAN+rVV10", "starting_structure": "a calculated one, made by putting other elements into a structure from the Materials Project or the Crystallography Open Database and relaxing it with the learned potential PET-OMat"}, "ground_state": {"method": "r²SCAN+rVV10", "program": "our DFT code", "energy_above_hull_meV_per_atom": 57, "magnetic_order": "ferrimagnetic", "kind_of_order_is_decided_in_this_method": false}, "notes_on_the_results": {"notes": ["Part of Nb 4d lies far down, among the s bands, which pull its lower mark down to −8.2 eV, so that isn't given as a value.", "Within 1.5 eV of the Fermi level the density of states, per eV and atom and averaged over about 0.1 eV, is highest (1.15) at the lower end of that range. Within 1.5 eV of the Fermi level it is lowest (0.23) at +0.85 eV.", "The remaining notes are on the crystal's structure and ground state.", "The crystal's relaxation began in space group P-6m2 with 12 atoms in the primitive cell, and didn't keep that symmetry.", "The magnetic order is undecided, since the lowest states are too close to rank with confidence."]}, "run_times": {"this_property": ["Our DFT code, r²SCAN+rVV10 single point with density of states (24 atoms, 180 k-points, 627-point k-mesh for the density of states, spin-polarised): 15 min on 16 vCPUs (AMD EPYC).", "Our DFT code, r²SCAN+rVV10 single point with density of states (24 atoms, 405 k-points, 627-point k-mesh for the density of states, spin-polarised): 32 min on 32 vCPUs (Intel Xeon).", "Together these used 21 vCPU-hours."]}}